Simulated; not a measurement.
{"formula": "CuVF6", "space_group": "P-1", "property": "infrared spectrum", "method": {"name": "r²SCAN, from the harmonic vibrations at Γ and the Born charges, with those charges from Berry phases, and with the electronic permittivity in HSE06", "program": "dft", "known_error": "In our tests of r²SCAN on 200 measured infrared and Raman lines of 41 crystals, half of the frequencies were within 1.6% and nine in ten within 7%, soft ones worst, but no intensity was compared with a measurement; none of those tests was on a magnet."}, "notes": ["In our tests HSE06's electronic permittivity was 5% below the measured one in MnO, and 7 to 25% below PBEsol+U's in four oxides.", "By symmetry, the optical modes are 9Ag, seen in Raman spectra alone; and 12Au, seen in infrared spectra alone.", "Only a few kinds of bond are examined in naming a mode's motion, so it may also stretch others.", "The lines are at their harmonic, transverse frequencies. Stability away from Γ wasn't calculated. Intensities are areas, averaged over directions and for a mole of the formula as it's written. A relative one has the largest as 100, and is null where symmetry forbids the line. Only the main shares of the kinetic energy are given.", "The remaining notes are on the crystal's structure and ground state.", "r²SCAN can choose the wrong magnetic order, or give one to a crystal that really has none."], "caution": "Some of these results are doubtful; see the notes after them.", "structure": {"cell": {"a": 4.877, "b": 4.982, "c": 5.212, "alpha": 116.43, "beta": 89.97, "gamma": 117.69}, "sites": [["Cu", "1a", 0, 0, 0], ["V", "1f", 0.5, 0, 0.5], ["F", "2i", 0.1286, 0.8819, 0.2614], ["F", "2i", 0.2612, 0.8753, 0.7536], ["F", "2i", 0.4114, 0.5625, 0.2769]], "relaxed_in": "r²SCAN", "starting_structure": "a calculated one, made by putting other elements into a structure from the Materials Project or the Crystallography Open Database and relaxing it with the learned potential PET-OMat"}, "values": {"infrared_active_lines": 12, "strongest_line_cm-1": 637, "its_intensity_km_per_mol": 984, "total_intensity_km_per_mol": 3396, "highest_polar_longitudinal_frequency_cm-1": 786, "lines": [{"frequency_cm-1": 121, "symmetry": "Ag", "relative_intensity": null, "raman_active": true, "kinetic_energy": "F 100%"}, {"frequency_cm-1": 128, "symmetry": "Ag", "relative_intensity": null, "raman_active": true, "kinetic_energy": "F 100%"}, {"frequency_cm-1": 132, "symmetry": "Au", "relative_intensity": 9, "raman_active": false, "kinetic_energy": "F 72%, Cu 28%"}, {"frequency_cm-1": 153, "symmetry": "Au", "relative_intensity": 12, "raman_active": false, "kinetic_energy": "Cu 55%, F 39%"}, {"frequency_cm-1": 182, "symmetry": "Au", "relative_intensity": 6, "raman_active": false, "kinetic_energy": "F 93%"}, {"frequency_cm-1": 194, "symmetry": "Au", "relative_intensity": 11, "raman_active": false, "kinetic_energy": "F 72%, Cu 24%"}, {"frequency_cm-1": 216, "symmetry": "Ag", "relative_intensity": null, "raman_active": true, "kinetic_energy": "F 100%"}, {"frequency_cm-1": 238, "symmetry": "Au", "relative_intensity": 8, "raman_active": false, "kinetic_energy": "F 58%, Cu 26%, V 16%"}, {"frequency_cm-1": 263, "symmetry": "Au", "relative_intensity": 5, "raman_active": false, "kinetic_energy": "F 60%, V 25%, Cu 16%"}, {"frequency_cm-1": 290, "symmetry": "Ag", "relative_intensity": null, "raman_active": true, "kinetic_energy": "F 100%"}, {"frequency_cm-1": 293, "symmetry": "Au", "relative_intensity": 7, "raman_active": false, "kinetic_energy": "F 64%, V 33%"}, {"frequency_cm-1": 300, "symmetry": "Ag", "relative_intensity": null, "raman_active": true, "kinetic_energy": "F 100%"}, {"frequency_cm-1": 324, "symmetry": "Ag", "relative_intensity": null, "raman_active": true, "kinetic_energy": "F 100%"}, {"frequency_cm-1": 402, "symmetry": "Au", "relative_intensity": 4, "raman_active": false, "kinetic_energy": "F 40%, V 31%, Cu 30%"}, {"frequency_cm-1": 410, "symmetry": "Au", "relative_intensity": 8, "raman_active": false, "kinetic_energy": "F 43%, V 31%, Cu 26%"}, {"frequency_cm-1": 453, "symmetry": "Ag", "relative_intensity": null, "raman_active": true, "kinetic_energy": "F 100%", "motion": "stretches V–F"}, {"frequency_cm-1": 483, "symmetry": "Ag", "relative_intensity": null, "raman_active": true, "kinetic_energy": "F 100%", "motion": "stretches V–F"}, {"frequency_cm-1": 526, "symmetry": "Au", "relative_intensity": 89, "raman_active": false, "kinetic_energy": "F 76%, V 22%", "motion": "stretches V–F"}, {"frequency_cm-1": 533, "symmetry": "Au", "relative_intensity": 86, "raman_active": false, "kinetic_energy": "F 78%, V 20%", "motion": "stretches V–F"}, {"frequency_cm-1": 618, "symmetry": "Ag", "relative_intensity": null, "raman_active": true, "kinetic_energy": "F 100%", "motion": "stretches V–F"}, {"frequency_cm-1": 637, "symmetry": "Au", "relative_intensity": 100, "raman_active": false, "kinetic_energy": "F 57%, V 43%", "motion": "stretches V–F"}]}, "ground_state": {"method": "r²SCAN", "program": "dft", "energy_above_hull_meV_per_atom": 0, "magnetic_order": "ferrimagnetic"}, "notes_on_the_results": {"notes": ["The second strongest line, at 526 cm⁻¹, is 89% as strong as the strongest, so a small error could make them change places.", "The Born charges, as means over directions and each element's atoms, are 2.48 for Cu, 4.44 for V and −1.15 for F. A line's dipole needn't follow from the mean Born charges, since their principal values run from 1.84 to 2.95 for Cu and from −2.35 to −0.45 for F.", "The remaining notes are on the crystal's structure and ground state.", "Without a U, the gap in r²SCAN of a compound with moments on an open d shell can be several times too narrow."]}, "run_times": {"this_property": ["r²SCAN finite-difference Γ-point phonons with their ground state (8 atoms, 432 k-points, spin-polarised): 3.2 min on 16 vCPUs (AMD EPYC).", "r²SCAN single point with Berry-phase polarisation, 25 runs (8 atoms, 448 k-points, spin-polarised): 13 to 40 s each on 16 vCPUs, summing to 8.0 min.", "HSE06 single point (8 atoms, 100 k-points, spin-polarised): 23 s on 16 vCPUs (AMD EPYC).", "HSE06 DFPT permittivity and Born charges with their ground state (8 atoms, 100 k-points, further k-points of its own for the field's response, spin-polarised): 3.9 min on 16 vCPUs (AMD EPYC).", "Together these used 4.1 vCPU-hours."]}}